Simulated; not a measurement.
{"formula": "YPtSb", "space_group": "F-43m", "property": "relaxed structure and ground state", "method": {"name": "rVV10", "program": "VASP 6.6.1", "in_general": "The crystal is relaxed with density functional theory in VASP, a plane-wave PAW code, using rVV10, a nonlocal van der Waals functional, with spin. DFT starts from a learned potential's guess (PET-MAD or PET-OMat) where that lies near the starting structure, and from the starting structure too where the guess goes far. A few collinear magnetic orders are tried wherever a moment survives, and the relaxation keeps the starting symmetry unless such an order lowers it. All this is at 0 K, for perfectly ordered crystals, without zero-point energy, spin–orbit coupling or a Hubbard U. VASP gives the energies, forces and stresses, and our own optimiser moves the atoms and the cell, with the stress corrected for the finite cutoff."}, "structure": {"cell": {"a": 6.681}, "sites": [["Y", "4a", 0, 0, 0], ["Pt", "4c", 0.25, 0.25, 0.25], ["Sb", "4b", 0.5, 0.5, 0.5]], "relaxed_in": "rVV10", "starting_structure": "a measured one from the Crystallography Open Database", "before_relaxation": {"space_group": "F-43m", "cell": {"a": 6.516}, "sites": [["Y", "4a", 0, 0, 0], ["Pt", "4c", 0.25, 0.25, 0.25], ["Sb", "4b", 0.5, 0.5, 0.5]]}}, "values": {"volume_Å3_per_atom": 24.85, "density_g_per_cm3": 9.04, "formation_energy_eV_per_atom": -1.151, "band_gap_eV": 0.0, "magnetic_order": "none"}, "measured": ["Measured at an unlisted temperature: a = 6.516 Å (Proc. Rare Earth Res. Conf., 11th 2, 642, 1974; COD 1537831). The relaxed volume is 7.8% larger."], "notes_on_the_results": {"notes": ["Relaxed YPtSb: space group F-43m, 3 atoms in the primitive cell, 24.85 Å³ per atom, 9.04 g/cm³", "Neighbours: Y has 4 Pt at 2.89 Å and 6 Sb at 3.34 Å. Pt has 4 Y at 2.89 Å and 4 Sb at 2.89 Å. Sb has 4 Pt at 2.89 Å and 6 Y at 3.34 Å.", "Formation energy: −1.151 eV per atom, from hcp Y (space group P6_3/mmc), fcc Pt (space group Fm-3m) and rhombohedral Sb (space group R-3m).", "Magnetism: no moments. No lower state came from starting with parallel spins.", "Band gap (rVV10): none, or under 0.05 eV, as the valence and conduction bands touch or nearly do. The density of states at the Fermi level, averaged over about 0.1 eV, is under 0.02 per eV per atom."]}, "run_times": {"this_calculation": ["VASP, rVV10 single point, 3 runs (3 atoms, light settings): from 19 s (7×7×7 k-mesh) to 38 s (7×7×7 k-mesh, spin-polarised) on 16 vCPUs, summing to 83 s.", "The learned potential PET-OMat, finite-difference Hessian to precondition DFT's relaxation, 2 runs (3 atoms): 7 to 8 s each on 4 vCPUs (AMD EPYC).", "VASP, rVV10 relaxation, 2 runs (3 atoms, 3 steps): 55 s (7×7×7 k-mesh) and 1.8 min (11×11×11 k-mesh) on 16 vCPUs (AMD EPYC).", "VASP, rVV10 single point with band energies (3 atoms, 9×9×9 k-mesh, bands at 243 k-points): 63 s on 16 vCPUs (Intel Xeon).", "Together these used 84 vCPU-minutes."]}}